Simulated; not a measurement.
{"formula": "MnZr2TaO8", "space_group": "C2/m", "property": "band gap and magnetic moments under pressure", "method": {"name": "r²SCAN+U (U = 1.7 eV on Mn), from cells of slightly less and more volume with the shape and atoms relaxed, at 0 K", "program": "dft", "known_error": "In our tests of r²SCAN on nine mostly stiff crystals without moments, the gap's dE/d ln V was on average 1.0 eV from the measured one and its dE/dP 7 meV per GPa, though a soft crystal's error per GPa can be many times that, and those tests say nothing of a magnet's slopes."}, "notes": ["The slopes leave out spin–orbit coupling, which can change them.", "The remaining notes are on the crystal's structure and ground state.", "In our tests on oxides, the gap in r²SCAN with a U missed measured ones by 0.5 eV on average, and was about as often too wide as too narrow.", "r²SCAN+U can choose the wrong magnetic order, or give one to a crystal that really has none."], "caution": "Some of these results are doubtful; see the notes after them.", "values": {"gap_slope_with_pressure_meV_per_GPa": -1.6, "gap_slope_with_log_volume_eV": 0.31, "least_direct_gap_slope_with_log_volume_eV": 0.66, "log_moment_slope_with_log_volume": 0.3, "hydrostatic_bulk_modulus_GPa": 200}, "structure": {"cell": {"a": 6.813, "b": 6.64, "c": 6.401, "beta": 92.61}, "sites": [["Mn", "2a", 0, 0, 0], ["Zr", "4i", 0.4939, 0, 0.2451], ["Ta", "2c", 0, 0, 0.5], ["O", "4g", 0, 0.2953, 0], ["O", "4h", 0, 0.2986, 0.5], ["O", "4i", 0.1769, 0, 0.252], ["O", "4i", 0.205, 0, 0.7226]], "relaxed_in": "r²SCAN+U (U = 1.7 eV on Mn)", "starting_structure": "a calculated one from the Alexandria database"}, "ground_state": {"method": "r²SCAN+U", "program": "dft", "energy_above_hull_meV_per_atom": 56, "band_gap_eV": 1.36, "band_gap_with_spin_orbit_eV": 1.36, "magnetic_order": "ferromagnetic", "kind_of_order_is_decided_in_this_method": false}, "notes_on_the_results": {"notes": ["With 2% less and more volume (steps of 0.02 in ln V), and the shape and atoms relaxed, in the same magnetic order, the pressure changes by +4.20 and −3.78 GPa, which is a bulk modulus of 200 GPa. Each 1% of volume changes a by 0.42%, b by 0.36% and c by 0.22%, and the angles too.", "The r²SCAN+U gap changes by −8 meV when squeezed and by +4 meV when stretched, so dE/d ln V is 0.31 eV and dE/dP is −1.6 meV per GPa. The two sides differ, so that slope is rough.", "The least direct gap changes by −15 meV when squeezed and by +12 meV when stretched, so its dE/d ln V is 0.66 eV and its dE/dP is −3.3 meV per GPa.", "The integral of the spin density's size, which is 0.36 μB per atom, changes by −0.58% when squeezed and by +0.61% when stretched, so d ln m/d ln V is 0.30. The net moment doesn't change.", "A slope of under 1 eV in the volume is within the method's error, so even its sign is unsure.", "The remaining notes are on the crystal's structure and ground state.", "The magnetic order is undecided, since the lowest states are too close to rank with confidence."]}, "run_times": {"this_property": ["r²SCAN+U relaxation in a fixed cell, 7 runs (12 atoms, 256 k-points, spin-polarised): from 13 s (1 step) to 34 s (5 steps) on 16 vCPUs (AMD EPYC), summing to 3.1 min.", "r²SCAN+U single point with band energies, 3 runs (12 atoms, 256 k-points, bands at 81 k-points, spin-polarised): 14 to 15 s each on 16 vCPUs (AMD EPYC), summing to 44 s.", "Together these used 62 vCPU-minutes."]}}